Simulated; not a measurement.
{"formula": "MgRu2O6", "space_group": "P4_2/mnm", "property": "effective masses", "method": {"name": "r²SCAN without spin–orbit coupling or phonons, as the bare bands' conductivity masses, averaged over each edge's carriers at 300 K", "program": "The DFT code and BoltzTraP2 26.3.1", "known_error": "We have no test on magnets, whose masses depend strongly on the functional."}, "notes": ["A carrier's mass is the harmonic mean over directions.", "The distance to the next band is the least at one k-point, among the states within 0.1 eV of the edge.", "The moments are held in their order, which a real crystal may have lost at 300 K. Another order, even of nearly the same energy, can halve or double a heavy mass.", "The remaining notes are on the crystal's structure and ground state.", "r²SCAN can choose the wrong magnetic order, or give one to a crystal that really has none."], "caution": "Some of these results are doubtful; see the notes after them.", "values": {"electron_mass_mₑ": 0.99, "electron_masses_by_direction_mₑ": {"in the ab plane": 0.94, "along c": 1.1}, "electron_density_of_states_mass_mₑ": 0.91, "effective_density_of_conduction_states_at_300_K_per_cm3": 2.2e+19, "conduction_bottom_at": "Γ", "distance_to_the_next_conduction_band_of_its_spin_eV": 0.19, "hole_mass_mₑ": 2.2, "hole_masses_by_direction_mₑ": {"in the ab plane": 1.5, "along c": 29}, "hole_density_of_states_mass_mₑ": 5.5, "effective_density_of_valence_states_at_300_K_per_cm3": 3.3e+20, "valence_top_at": "M", "distance_to_the_next_valence_band_of_its_spin_eV": 0.0}, "structure": {"cell": {"a": 4.603, "c": 9.025}, "sites": [["Mg", "2a", 0, 0, 0], ["Ru", "4e", 0, 0, 0.3291], ["O", "4f", 0.3176, 0.3176, 0], ["O", "8j", 0.2986, 0.2986, 0.3253]], "relaxed_in": "r²SCAN", "starting_structure": "a calculated one from the Open Quantum Materials Database"}, "ground_state": {"method": "r²SCAN", "program": "dft", "energy_above_hull_meV_per_atom": 0, "magnetic_order": "antiferromagnetic"}, "notes_on_the_results": {"notes": ["Two bands of one spin meet at the valence top.", "The gap of these bands, 0.23 eV, is well under HSE06's, 1.34, but HSE06 can overstate the gaps of such compounds, so either may be the nearer.", "The real crystal may be a metal, without these band edges.", "The remaining notes are on the crystal's structure and ground state.", "Without a U, the gap in r²SCAN of a compound with moments on an open d shell can be several times too narrow.", "The ground state leaves out spin–orbit coupling, which is strong on Ru, and can change or remove the moments, and with them the order and any gap."]}, "run_times": {"this_property": ["r²SCAN single point with band energies, 6 runs (18 atoms, 192 k-points, spin-polarised): from 14 s (bands at 40 k-points) to 88 s (bands at 243 k-points) on 16 vCPUs, summing to 5.0 min.", "r²SCAN single point with band energies (18 atoms, 192 k-points, bands at 1 k-point, spin-polarised): 70 s on 4 vCPUs (AMD EPYC).", "BoltzTraP2, band interpolation and Boltzmann transport (18 atoms, 14 bands, 445 irreducible k-points): 22 s on 4 vCPUs (AMD EPYC).", "Together these used 87 vCPU-minutes."]}}